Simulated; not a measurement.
{"formula": "ScNiSb", "space_group": "F-43m", "property": "Seebeck coefficient against doping and temperature", "of": {"carriers": "holes"}, "method": {"name": "Boltzmann equation at a constant relaxation time, on HSE06's bands with spin–orbit coupling, as our own script fitted them to its levels and r²SCAN's", "program": "The DFT code and BoltzTraP2 26.3.1", "known_error": "In our tests on 16 doped crystals with gaps under 1 eV in r²SCAN, it missed 66 measured coefficients by 20 μV/K in the median, and nine in ten by under 70."}, "notes": ["BoltzTraP2 interpolated the bands from 174 k-points that symmetry leaves distinct, and misses further points near the edges by about 1 meV.", "In an intermetallic compound of a transition metal, HSE06 can make the gap far too wide.", "The undoped values hang on the gap, and the coefficient above all on the assumption that electrons and holes have the same relaxation time. At 300 K they hold only for a perfect crystal, since a real one's defects can outnumber so few carriers.", "Each mass is that of one parabolic band with as many holes and the same conductivity or Seebeck coefficient. Those are of the holes alone, and count the undoped crystal's own among them.", "While one sign of carrier conducts, the coefficient depends on how the relaxation time changes with energy, and not on its length. The second set of values has scattering in proportion to the density of states, which in doped crystals missed measurements by more, nearly always falling short, and sometimes had the wrong sign.", "Doping only moves the Fermi level in the static crystal's bands, which is crude at 10²¹ per cm³. Phonon drag and polarons are left out, and whether the crystal can be so doped or so heated isn't calculated."], "caution": "Some of these results are doubtful; see the notes after them.", "structure": {"cell": {"a": 6.077}, "sites": [["Sc", "4a", 0, 0, 0], ["Ni", "4c", 0.25, 0.25, 0.25], ["Sb", "4b", 0.5, 0.5, 0.5]], "relaxed_in": "r²SCAN", "starting_structure": "a calculated one from the Materials Project"}, "values": {"net_doping_per_cm3": [1e+18, 1e+19, 1e+20, 1e+21], "seebeck_coefficient_microvolt_per_K": {"300 K": [446, 254, 100, 29], "600 K": [100, 296, 175, 58], "900 K": [29, 103, 212, 84]}, "seebeck_coefficient_with_scattering_by_density_of_states_microvolt_per_K": {"300 K": [388, 199, 58, 13], "600 K": [273, 270, 118, 27], "900 K": [175, 197, 159, 41]}, "conductivity_over_relaxation_time_1e18_per_ohm_m_s": {"300 K": [0.074, 0.74, 6.9, 61], "600 K": [0.37, 0.79, 6.7, 60], "900 K": [2.0, 2.2, 6.8, 58]}, "undoped_seebeck_coefficient_microvolt_per_K": {"300 K": 105, "600 K": 37, "900 K": 20}, "undoped_seebeck_coefficient_with_scattering_by_density_of_states_microvolt_per_K": {"300 K": 496, "600 K": 253, "900 K": 172}, "undoped_conductivity_over_relaxation_time_1e18_per_ohm_m_s": {"300 K": 0.0043, "600 K": 0.36, "900 K": 2.0}, "undoped_carriers_of_each_sign_per_cm3": {"300 K": 3.5e+16, "600 K": 3.1e+18, "900 K": 1.8e+19}, "fermi_level_below_the_valence_band_top_eV": {"300 K": [-0.07, 0.0, 0.1, 0.4], "600 K": [-0.13, -0.07, 0.08, 0.39], "900 K": [-0.12, -0.1, 0.04, 0.38]}, "conductivity_mass_in_electron_masses": {"300 K": [0.38, 0.38, 0.41, 0.46], "600 K": [0.41, 0.41, 0.42, 0.47], "900 K": [0.43, 0.43, 0.43, 0.48]}, "seebeck_mass_in_electron_masses": {"300 K": [0.7, 0.7, 0.77, 0.98], "600 K": [0.78, 0.78, 0.83, 0.98], "900 K": [0.85, 0.85, 0.88, 0.98]}, "highest_power_factor_over_relaxation_time_1e10_W_per_m_K2_s": {"300 K": 7.1, "600 K": 24, "900 K": 44}, "doping_at_that_power_factor_per_cm3": {"300 K": 3e+20, "600 K": 3e+20, "900 K": 5e+20}, "seebeck_coefficient_at_that_power_factor_microvolt_per_K": {"300 K": 66, "600 K": 108, "900 K": 122}, "with_a_coefficient_of_at_least_100_microvolt_per_K": {"highest_power_factor_over_relaxation_time_1e10_W_per_m_K2_s": {"300 K": 6.8}, "doping_at_that_power_factor_per_cm3": {"300 K": 9e+19}, "seebeck_coefficient_at_that_power_factor_microvolt_per_K": {"300 K": 103}}, "gap_of_these_bands_eV": 0.35}, "ground_state": {"method": "r²SCAN", "program": "dft", "energy_above_hull_meV_per_atom": 0, "magnetic_order": "none"}, "notes_on_the_results": {"notes": ["The bands are r²SCAN's, corrected by a fit to HSE06's own levels at 58 k-points. Near the edges the fit misses a point that is left out of it by about 4 meV, on average.", "The bands have a gap of 0.35 eV, against a gap of 0.33 eV in r²SCAN with spin–orbit coupling.", "Within 0.3 eV of their top, the valence bands have maxima at Γ (one valley, shared by 2 bands) and at Γ (one valley, 0.15 eV lower).", "The undoped crystal's own electrons and holes change the coefficient by 10 μV/K or more up to 10¹⁹ per cm³ at 600 K and up to 10²⁰ at 900 K, and the second set's often at heavier doping and lower temperature too. Those values hang on the gap, and on giving electrons and holes the same relaxation time.", "The highest power factor is sought among the dopings of 10¹⁷ to 10²¹ per cm³ that give the coefficient the carriers' own sign, and leave the Fermi level within 0.5 eV of the gap. At 300 K its coefficient is under 100 μV/K in size, so the carriers' own conduction of heat would leave a poor thermoelectric.", "The remaining notes are on the crystal's structure and ground state.", "Without spin–orbit coupling, a narrow gap in r²SCAN of a compound of Sb, Te, Hg or Tl can be too wide as well as too narrow."]}, "run_times": {"this_property": ["r²SCAN+SOC single point with band energies, 6 runs (3 atoms, 7×7×7 k-mesh): from 8 s (bands at 10 k-points) to 22 s (bands at 90 k-points) on 4 vCPUs (AMD EPYC), summing to 82 s.", "Gaussian-process model of a hybrid's correction to the bands, 3 runs: 1 s each on 4 vCPUs (Intel Xeon), summing to 3 s.", "HSE06+SOC single point with band energies, 2 runs (3 atoms, 5×5×5 k-mesh, light settings): 49 s (bands at 20 k-points) and 52 s (bands at 28 k-points) on 16 vCPUs (AMD EPYC).", "BoltzTraP2, band interpolation and Boltzmann transport (3 atoms, 8 bands, 174 irreducible k-points): 19 s on 4 vCPUs (Intel Xeon).", "BoltzTraP2, band interpolation and search for valleys (3 atoms, 8 bands, 174 irreducible k-points): 30 s on 4 vCPUs (Intel Xeon).", "Together these used 36 vCPU-minutes."]}}